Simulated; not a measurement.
{"formula": "Mg3In4Sn4", "space_group": "C2/m", "property": "relaxed structure and formation energy", "method": {"name": "r²SCAN", "program": "dft", "known_error": "On alloys and other crystals with few anions or none in our tests, it missed measured formation enthalpies by 0.05 eV per atom and volumes by 1.5% on average. Its competing phases and elements may have used any of our builds. Put on one zero, their energies agreed within 0.13 meV per atom in nine of ten, but about one magnetic run in fifty ended in another state."}, "notes": ["DFT took every step of the relaxation. No distortion of lower symmetry was looked for, except any that an order of spins or orbitals brings, so the crystal may be unstable against one.", "The values with spin–orbit coupling rest on a further run, with no atom moved. All the others leave it out.", "The hull is built from a list of measured and predicted phases of these elements, in the same method. Most of those were relaxed by a learned potential and then loosely by DFT, which in a few left the potential's cell as it was.", "The states at the Fermi level are averaged over about 0.1 eV.", "A label such as Mg1 counts that element's sites, in the structure's order.", "The crystal's structure is within 0.1 Å of space group Immm.", "The formation energy is relative to hcp Mg, tetragonal In and grey Sn.", "r²SCAN puts grey tin, the reference for Sn, about 0.1 eV per atom too far below white tin, the metal (against the real difference in Mehl et al., arXiv:2010.07168). So a metal's formation energy can be about 0.1 eV too high for each Sn atom, as our fit to measured intermetallics also finds, with a wide scatter. That changes its energy above the hull only where elemental Sn is a competing phase."], "caution": "Some of these results are doubtful; see the notes after them.", "values": {"formation_energy_eV_per_atom": -0.028, "energy_above_hull_meV_per_atom": 79, "cohesive_energy_eV_per_atom": 2.55, "band_gap_eV": 0.0, "states_at_fermi_level_per_eV_per_atom": 0.38, "unenhanced_sommerfeld_coefficient_mJ_per_K2_per_mol_of_atoms": 0.89, "density_g_per_cm3": 5.98, "volume_Å3_per_atom": 25.43, "magnetic_order": "none", "formation_energy_with_spin_orbit_eV_per_atom": -0.028, "band_gap_with_spin_orbit_eV": 0.0, "states_at_fermi_level_with_spin_orbit_per_eV_per_atom": 0.38, "dimensions_of_bonding": 3, "is_polar": false, "nearest_neighbours_Å": {"In–Sn": 3.07, "Mg–Mg": 3.12, "Mg–Sn": 3.12}, "neighbours": {"Mg1": "2 Mg at 3.12 Å and 8 Sn at 3.13 Å", "Mg2": "4 Sn at 3.12 Å, 2 Mg at 3.12 Å and 4 In at 3.17 Å", "In1": "3 Sn (2 at 3.07 and 1 at 3.33 Å), 2 In at 3.12 Å and 4 Mg at 3.17 Å", "In2": "2 Sn at 3.09 Å and 6 In (2 at 3.12, 2 at 3.30 and 2 at 3.32 Å)", "Sn1": "3 In (2 at 3.09 and 1 at 3.33 Å), 4 Mg at 3.12 Å and 2 Sn at 3.12 Å", "Sn2": "2 In at 3.07 Å, 3 Sn (2 at 3.12 and 1 at 3.29 Å) and 4 Mg at 3.13 Å"}, "lowest_mixture_of_other_formulas": [{"formula": "Mg2Sn", "space_group": "Fm-3m", "share_of_atoms": 0.409, "formation_energy_eV_per_atom": -0.26, "structure_is_from": "the Materials Project"}, {"formula": "In", "share_of_atoms": 0.364}, {"formula": "Sn", "share_of_atoms": 0.227}], "energy_above_that_mixture_meV_per_atom": 79}, "structure": {"cell": {"a": 41.503, "b": 4.327, "c": 3.123, "beta": 94.2}, "sites": [["Mg", "2a", 0, 0, 0], ["Mg", "4i", 0.3661, 0, 0.8676], ["In", "4i", 0.0924, 0, 0.5912], ["In", "4i", 0.2736, 0, 0.2759], ["Sn", "4i", 0.1729, 0, 0.6703], ["Sn", "4i", 0.4603, 0, 0.4613]], "relaxed_in": "r²SCAN", "before_relaxation": {"source": "a calculated one from the Alexandria database", "space_group": "P-1", "cell": {"a": 3.462, "b": 4.423, "c": 18.478, "alpha": 95.76, "beta": 93.58, "gamma": 90.42}, "sites": [["Mg", "1a", 0, 0, 0], ["Mg", "2i", 0.3607, 0.3586, 0.7283], ["In", "2i", 0.0875, 0.0899, 0.1792], ["In", "2i", 0.2741, 0.2711, 0.5479], ["Sn", "2i", 0.1757, 0.1816, 0.3513], ["Sn", "2i", 0.4471, 0.4524, 0.9103]]}}, "notes_on_the_results": {"notes": ["The crystal's relaxation began in space group P-1 with 11 atoms in the primitive cell, and ended within 0.03 Å of the higher symmetry of space group C2/m.", "Started from a learned potential's guess instead, DFT relaxes the crystal into another form, which isn't clearly lower.", "Another structure of this formula, one from Alexandria in space group P-1, lies 2 meV per atom above the crystal, which counts as a tie, and has nearly the same volume.", "No moments survive from a start with parallel spins."]}, "run_times": {"relaxation_and_ground_state": ["The learned potential PET-MAD, first guess at the structure, which DFT may not use (11 atoms): 13 s on 4 vCPUs (AMD EPYC).", "r²SCAN single point, 2 runs (11 atoms, 32 k-points, spin-polarised): 26 to 27 s each on 4 vCPUs (AMD EPYC).", "r²SCAN single point, 4 runs (11 atoms, light settings): from 9 s (126 k-points) to 12 s (128 k-points, spin-polarised) on 16 vCPUs (AMD EPYC), summing to 42 s.", "r²SCAN relaxation, 7 runs (11 atoms): from 11 s (56 k-points, 4 steps) to 47 s (352 k-points, 6 steps) on 16 vCPUs (AMD EPYC), summing to 3.6 min.", "r²SCAN single point with band energies (11 atoms, 176 k-points, bands at 478 k-points): 31 s on 16 vCPUs (AMD EPYC).", "r²SCAN single point with density of states (11 atoms, 70 k-points, 560-point k-mesh for the density of states): 23 s on 16 vCPUs (AMD EPYC).", "r²SCAN+SOC single point with density of states (11 atoms, 70 k-points, 560-point k-mesh for the density of states): 56 s on 16 vCPUs (AMD EPYC).", "Together these used 1.7 vCPU-hours."]}}